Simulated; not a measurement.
{"subject": "Diffusion of one W adatom on Mo(110) under 1.5% of biaxial tension", "series": ["Adatoms on Mo(110) under 1.5% of biaxial tension, in which the adatom changes", "W adatoms on Mo(110), under strain, in which the biaxial strain changes"], "substrate": "The cell has Mo₆₄ and one adatom, in 11.05 × 11.05 Å at 109°, and is 22.2 Å high. It was cut from the bcc crystal (a = 3.143 Å in r²SCAN+rVV10), with close-packed rows along x, and its lowest 32 atoms are held. The clean slab was relaxed in each semilocal method, also from one random shake, which found nothing lower by over 0.02 eV. No other reconstruction was tried, whatever the real face does.", "method": {"r²SCAN+rVV10": "Plane-wave PAW in the DFT code, with a cutoff of 450 eV (the middle of a smooth one), 3 × 3 k-points centred on Γ, Gaussian smearing of 0.15 eV extrapolated to zero, and a dipole correction. Sites and saddles were run without spin, unless a test of each found a lower magnetic state. Each site and saddle is converged to 0.03 eV/Å on DFT's own forces, and each saddle's DFT curvature along its path is negative or nearly zero, unless a doubt says otherwise. Forces had an SCF tolerance of 1e-6 eV an atom, which is looser than the default. Each energy had the default, and the program's search for lower electronic states.", "PBEsol": "Converged in the same way at its own lattice constant (-0.4%), with a cutoff of 420 eV. Its points began at r²SCAN+rVV10's, and it had no search of its own for other sites or paths.", "RPBE": "Converged in the same way at its own lattice constant (+1.0%), with a cutoff of 420 eV. Its points began at r²SCAN+rVV10's, and it had no search of its own for other sites or paths.", "search": "The learned potential PET-MAD-S v1.6.0 and then PET-OMat-S v1.0.0, corrected to this case's 11 r²SCAN+rVV10 points, proposed the structures. From 6 unlike places it found 1 site and traced 2 paths between sites, and 1 exchange with one surface atom, of which DFT followed the lowest if it came within about 0.6 eV of the hops. Every energy here is DFT's, but which sites a saddle joins, and the stability of each point in other directions, rest on that corrected potential. An exchange that DFT didn't follow can still end far below the adatom's lowest site.", "left_out": "The energies have no zero-point or thermal part, and no spin–orbit coupling. The cell is neutral, and the surface has no defects but those named."}, "known_errors": ["No measurement on a strained, capped, alloyed or partly covered metal was compared. Against 87 measured barriers on flat faces, mostly of metals, r²SCAN+rVV10's median error is 26% (0.08 eV), more often too high than too low, which misses our mark of 20%. Between cases that share an adatom or a substrate and differ by over 0.1 eV, it has the right order in 169 of 186 pairs, with a mean error of 47% of the mean difference. The measurements have errors too, and those of different laboratories sometimes differ severalfold. On the 67 that all three have, the median errors are 25% in r²SCAN+rVV10, 26% in PBEsol and 19% in RPBE.", "Against 26 measured adsorption energies of metal atoms, nearly all on metals, r²SCAN+rVV10's median error is 26% (0.53 eV; always guessing the measured median gives 15%), and it binds too strongly in 21. That misses our mark of 10%.", "A harder search from other starts, begun on another potential, was made for 24 random cases of this sort. It changed none of 31 barriers by over 0.03 eV, and 2 more had a value in only one of the searches. Rearranged structures are only met by chance, and it met one over 0.1 eV below the usual search's lowest in 1 of those cases. In one its lowest site was 1.6 eV (20%) higher.", "In 15 random cases on flat metals, two more layers with a finer k-mesh and more vacuum changed barriers by a mean of 0.01 eV (2% of their mean size) and at most 0.03 eV, and adsorption energies by a mean of 0.04 eV (1% or less of their mean size) and at most 0.14 eV. In 1 case the larger cell gave no barrier. In one more the two cells' lowest sites were unlike structures, 2.8 eV apart.", "In 11 random cases on flat metals, a wider cell changed barriers by a mean of 0.01 eV (3% of their mean size) and at most 0.07 eV, and adsorption energies by a mean of 0.04 eV (1% of their mean size) and at most 0.11 eV. In one more the two cells' lowest sites were unlike structures, 1.1 eV apart."], "meanings": "An adsorption energy is from the clean slab and the free atom, and is negative where the atom binds. A barrier for hopping is the highest saddle on the lowest route that was found from the adatom's lowest site to a copy of it, less that site's energy. A structure counts as rearranged, and not as a site, if an atom of the slab has left its place, or if the adatom lies over 2 Å below where it would touch the slab from above (by covalent radii).", "energies_eV": {"barrier for hopping, in the easiest direction": {"r²SCAN+rVV10": 0.725, "PBEsol": 0.727, "RPBE": 0.686}, "adsorption energy": {"r²SCAN+rVV10": -6.542, "PBEsol": -7.378, "RPBE": -6.122}}, "agreement_between_methods": ["The barrier for hopping spans 0.041 eV among these 3 methods, or 6% of their mean size.", "The adsorption energy spans 1.256 eV among these 3 methods, or 19% of their mean size.", "They agree on the sign of each energy that more than one of them gives."], "rates_per_second": {"about": "At 25, 100, 250 and 400 °C, for crossing one copy of that saddle from the site that its barrier counts from, by transition-state theory with no tunnelling or recrossing. Every method takes r²SCAN+rVV10's prefactors, which treat the adatom alone, on a held slab, as a quantum harmonic oscillator. The prefactors haven't been checked against measurements, and an error of 0.1 eV in a barrier changes a rate 49-fold at 25 °C and 5.6-fold at 400 °C.", "hopping, in the easiest direction": {"prefactor": "1.5e12, 1.5e12, 1.5e12, 1.5e12 (from vibrations of 1.4, 3.3 and 5.4 THz at the site, and 3.2 and 5.5 THz across the saddle)", "r²SCAN+rVV10": "8.1e-1, 2.4e2, 1.5e5, 5.5e6", "PBEsol": "7.5e-1, 2.2e2, 1.5e5, 5.3e6", "RPBE": "3.7e0, 8.0e2, 3.6e5, 1.1e7", "fastest_over_slowest": "4.9, 3.6, 2.5, 2"}}, "routes_in_r²SCAN+rVV10": {"barrier for hopping, in the easiest direction": "Routes of this height span the whole plane. On the corrected potential one of them has 1 move, of 2.8 Å, and advances by (-0.9, 2.6) Å."}, "sites_and_saddles_in_r²SCAN+rVV10": {"lowest site": {"place": "a long bridge (the lattice's own site)", "nearest_neighbours_A": "2 Mo at 2.41, 2 Mo at 2.76", "height_over_the_clean_slab's_outermost_atom_A": 1.77, "most_displaced_atom_of_the_slab": "Mo, by 0.13 Å", "adatom's_Bader_charge_e": -0.22, "adatom's_Hirshfeld_moment_muB": 0.0, "change_in_the_work_function_eV": -0.38, "atoms_around_the_adatom_A": "W 0.00 0.00 0.00; Mo 0.94 1.33 -1.77; Mo -0.94 -1.33 -1.77; Mo 1.80 -1.27 -1.66; Mo -1.80 1.27 -1.66; Mo 0.00 0.00 -3.92"}, "saddle of the hop": {"energy_over_the_lowest_site_eV": 0.725, "place": "a short bridge", "nearest_neighbours_A": "2 Mo at 2.35", "height_over_the_clean_slab's_outermost_atom_A": 1.81, "most_displaced_atom_of_the_slab": "Mo, by 0.14 Å", "adatom's_Bader_charge_e": -0.19, "adatom's_Hirshfeld_moment_muB": 0.0, "change_in_the_work_function_eV": -0.33, "adatom's_rough_share_of_the_motion_along_the_path": 0.94, "atoms_around_the_adatom_A": "W 0.00 0.00 0.00; Mo -1.49 -0.01 -1.81; Mo 1.49 0.01 -1.81; Mo 0.42 2.51 -1.71; Mo -0.42 -2.51 -1.72; Mo -2.33 2.60 -1.77; Mo 2.33 -2.60 -1.77; Mo -0.43 1.32 -3.91; Mo 0.43 -1.32 -3.91"}}, "clean_surface": {"work_function_eV": {"r²SCAN+rVV10": 4.68, "PBEsol": 4.66, "RPBE": 4.38}, "top_layer's_d_band_centre_from_the_Fermi_level_eV": {"r²SCAN+rVV10": {"Mo": -0.2}}}, "free_atom": {"moment_muB": {"r²SCAN+rVV10": 6.0, "PBEsol": 6.0, "RPBE": 6.0}, "note": "Each is that method's lowest state, while the real atom has 4 unpaired electrons (by ASE's table)."}, "run_times": ["r²SCAN+rVV10 relaxation of a bulk metal in the DFT code (1 atoms): 9 s on 8 vCPUs (AMD EPYC).", "r²SCAN+rVV10 relaxation of a clean slab (64 atoms): 435 s on 16 vCPUs (AMD EPYC).", "search for sites and paths on the learned potential PET-MAD-S v1.6.0 (65 atoms): 127 s on 8 vCPUs (Intel Xeon).", "r²SCAN+rVV10 single points that steer the search in the DFT code, 3 runs (65 atoms): 71 to 486 s each on 16 vCPUs (AMD EPYC 9755, Intel Xeon).", "search for sites and paths on the learned potential PET-OMat-S v1.0.0, corrected to the DFT points so far, 3 runs (65 atoms): 101 to 127 s each on 8 vCPUs (AMD EPYC, Intel Xeon).", "r²SCAN+rVV10 points that settle a minimum, and its search for lower states, in the DFT code (65 atoms): 639 s on 16 vCPUs (Intel Xeon).", "r²SCAN+rVV10 points that settle a saddle, and its search for lower states, in the DFT code (65 atoms): 579 s on 16 vCPUs (AMD EPYC).", "r²SCAN+rVV10 single point of a clean slab, with the search for lower states, in the DFT code (64 atoms): 434 s on 16 vCPUs (AMD EPYC).", "r²SCAN+rVV10 states of a free atom in the DFT code (1 atoms): 31 s on 8 vCPUs (AMD EPYC).", "r²SCAN+rVV10 single points for the adatom's vibrations in the DFT code, 2 runs (65 atoms): 338 to 395 s each on 16 vCPUs (AMD EPYC 9755, Intel Xeon).", "PBEsol relaxation of a bulk metal in the DFT code (1 atoms): 7 s on 8 vCPUs (AMD EPYC).", "PBEsol relaxation of a clean slab, 2 runs (64 atoms): 27 to 379 s each on 16 vCPUs (AMD EPYC).", "PBEsol single point of a clean slab, with the search for lower states, in the DFT code (64 atoms): 327 s on 16 vCPUs (AMD EPYC).", "PBEsol states of a free atom in the DFT code (1 atoms): 13 s on 8 vCPUs (AMD EPYC).", "PBEsol points that settle a minimum, and its search for lower states, in the DFT code (65 atoms): 300 s on 16 vCPUs (Intel Xeon).", "PBEsol points that settle a saddle, and its search for lower states, in the DFT code (65 atoms): 310 s on 16 vCPUs (Intel Xeon).", "RPBE relaxation of a bulk metal in the DFT code (1 atoms): 7 s on 8 vCPUs (AMD EPYC).", "RPBE relaxation of a clean slab, 2 runs (64 atoms): 21 to 336 s each on 16 vCPUs (AMD EPYC).", "RPBE single point of a clean slab, with the search for lower states, in the DFT code (64 atoms): 323 s on 16 vCPUs (AMD EPYC).", "RPBE states of a free atom in the DFT code (1 atoms): 13 s on 8 vCPUs (AMD EPYC).", "RPBE points that settle a minimum, and its search for lower states, in the DFT code (65 atoms): 507 s on 16 vCPUs (Intel Xeon).", "RPBE points that settle a saddle, and its search for lower states, in the DFT code (65 atoms): 269 s on 16 vCPUs (AMD EPYC)."]}